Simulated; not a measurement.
{"formula": "AgAuF7", "space_group": "Pnma", "property": "Bader charges", "method": {"name": "r²SCAN, with Bader's analysis of the density", "program": "our DFT code", "known_error": "In our tests on over 100 crystals, our DFT code's and VASP's mean charges of an element differed by 0.01 e in the median, and by about 0.3 e at most, in perchlorates, where our DFT code's match a calculation with all the electrons."}, "notes": ["Sites are numbered by element in the order of the structure's list, and are given only where an element's atoms differ by 0.05 e or more.", "A Bader charge is not an oxidation state: in a salt it's usually smaller, and in an alloy it also counts how the atoms share the space.", "Our own script averages the atoms' charges, and gives any maximum of the density on a bond between two like atoms of a non-metal or metalloid to those atoms.", "The values leave out spin–orbit coupling.", "The remaining notes are on the crystal's structure and ground state.", "r²SCAN can choose the wrong magnetic order, or give one to a crystal that really has none."], "caution": "The crystal's structure or ground state is in some doubt; see the notes after the results.", "values": {"mean_charges_e": {"Ag": 1.37, "Au": 2.2, "F": -0.51}, "charges_of_unlike_sites_e": {"F1": -0.54, "F2": -0.45, "F3": -0.57, "F4": -0.51, "F5": -0.49}, "mean_basin_volumes_Å3": {"Ag": 14.4, "Au": 11.5, "F": 15.1}}, "structure": {"cell": {"a": 7.697, "b": 7.164, "c": 10.118}, "sites": [["Ag", "4c", 0.136, 0.25, 0.2417], ["Au", "4c", 0.3078, 0.25, 0.556], ["F", "4c", 0.0371, 0.25, 0.0236], ["F", "4c", 0.0845, 0.25, 0.6331], ["F", "4c", 0.3895, 0.25, 0.1892], ["F", "8d", 0.1179, 0.5648, 0.1804], ["F", "8d", 0.2322, 0.0691, 0.4286]], "relaxed_in": "r²SCAN", "starting_structure": "a calculated one from the Materials Project"}, "ground_state": {"method": "r²SCAN", "program": "our DFT code", "energy_above_hull_meV_per_atom": 0, "magnetic_order": "antiferromagnetic"}, "notes_on_the_results": {"notes": ["The basins leave out 5% of the cell, where the density is under 0.001 electrons per bohr³.", "The remaining notes are on the crystal's structure and ground state.", "Without a U, the gap in r²SCAN of a compound with moments on an open d shell can be several times too narrow."]}, "run_times": {"this_property": ["Our DFT code, r²SCAN single point with Bader charges (36 atoms, 72 k-points, spin-polarised): 89 s on 16 vCPUs (AMD EPYC)."]}}